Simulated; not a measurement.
{"formula": "TaNi2Te2Se", "space_group": "P2_1/m", "property": "orbital make-up of the electronic states", "method": {"name": "r²SCAN+rVV10, with Löwdin's projections of the states", "program": "our DFT code", "known_error": "In our tests on 61 crystals, our DFT code and VASP agreed within 0.05 eV on a centre and 1 point on a share nine times in ten, but another choice of orbitals often changes a share by 10 to 60% of itself, and typically moves a centre by 0.1 eV, or by 0.3 for an early metal's d and 0.7 for a metal's p."}, "notes": ["Our DFT code projects the states on free atoms' orbitals, made orthogonal by Löwdin's method, and our own script averages over energy, so counts and shares are approximate.", "A shell's centre is the mean energy of the middle 80% of its filled states, over all its element's atoms, and its marks are the means around their 10% and 90% points. Its count includes its share of the bonds, so a formally empty shell has one too.", "Energies are from the Fermi level, and states are counted down to −12 eV, or −17 for Ta 5d, Te 5s, Te 5p and Se 4p. A shell may have gaps between its marks, so its centre is a mean and needn't be a level. Weight in a distant band can pull a mark far out, and the centre too.", "Densities of states are of both spins, and are converged to about 5%, except beside narrow peaks and in dips. Those at the Fermi level are averaged over about 0.1 eV, so beside a steep edge they take in its tail.", "The rest of the states lies in shells that aren't named, such as most elements' outer s, or in no orbital, as between the atoms. Most metals' empty p shells aren't projected on, so their neighbours' counts and shares take in part of that weight.", "These states are calculated without spin–orbit coupling, which would split Se 4p, Ta 5d and Te 5p."], "values": {"filled_shells": {"Ni 3d": {"electrons_per_atom": 8.9, "centre_eV": -1.98, "lower_mark_eV": -3.9, "upper_mark_eV": -0.6}, "Ta 5d": {"electrons_per_atom": 4.1, "centre_eV": -3.12, "lower_mark_eV": null, "upper_mark_eV": -0.7}, "Te 5s": {"electrons_per_atom": 1.8, "centre_eV": -11.69, "lower_mark_eV": -12.6, "upper_mark_eV": -6.7}, "Te 5p": {"electrons_per_atom": 4.2, "centre_eV": -3.5, "lower_mark_eV": -5.8, "upper_mark_eV": -0.8}, "Se 4p": {"electrons_per_atom": 4.4, "centre_eV": -4.04, "lower_mark_eV": -5.7, "upper_mark_eV": -1.5}}, "states_at_the_fermi_level_per_eV_per_atom": 0.35, "mean_states_per_eV_per_atom_in_ranges_from_the_fermi_level": {"−1.5 to 0 eV": 1.08, "−0.3 to 0 eV": 0.59, "0 to 0.3 eV": 0.32, "0 to 1.5 eV": 0.32}, "shares_at_the_fermi_level_percent": {"Ni 3d": 44, "Te 5p": 27, "Ta 5d": 19, "Se 4p": 5, "Te 5s": 1, "the rest": 4}, "states_at_the_fermi_level_per_eV_per_atom_of_its_element": {"Ni 3d": 0.46, "Ta 5d": 0.41, "Te 5s": 0.007, "Te 5p": 0.29, "Se 4p": 0.1}}, "structure": {"cell": {"a": 7.51, "b": 3.652, "c": 10.306, "beta": 109.91}, "sites": [["Ni", "2e", 0.0401, 0.25, 0.4349], ["Ni", "2e", 0.5907, 0.25, 0.0924], ["Ta", "2e", 0.2164, 0.25, 0.7019], ["Te", "2e", 0.5943, 0.25, 0.8448], ["Te", "2e", 0.7159, 0.25, 0.4968], ["Se", "2e", 0.9269, 0.25, 0.186]], "relaxed_in": "r²SCAN+rVV10", "starting_structure": "a calculated one from the Open Quantum Materials Database"}, "ground_state": {"method": "r²SCAN+rVV10", "program": "our DFT code", "energy_above_hull_meV_per_atom": 6, "magnetic_order": "none"}, "notes_on_the_results": {"notes": ["Part of Ta 5d lies far down, among the s bands, which pull its lower mark down to −7.6 eV, so that isn't given as a value.", "Within 1.5 eV of the Fermi level the density of states, per eV and atom and averaged over about 0.1 eV, is highest (1.71) at −1.35 eV. It stays above half of that from −2.78 to −0.28 eV, which reaches beyond those 1.5 eV. Within 1.5 eV of the Fermi level it is lowest (0.13) at +0.60 eV."]}, "run_times": {"this_property": ["Our DFT code, r²SCAN+rVV10 single point with density of states (12 atoms, 200 k-points, 1,260-point k-mesh for the density of states): 67 s on 16 vCPUs (AMD EPYC)."]}}